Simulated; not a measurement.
{"formula": "Sc4SnC2S", "space_group": "P-6m2", "property": "orbital make-up of the electronic states", "method": {"name": "r²SCAN, with Löwdin's projections of the states", "program": "our DFT code", "known_error": "In our tests on 61 crystals, our DFT code and VASP agreed within 0.05 eV on a centre and 1 point on a share nine times in ten, but another choice of orbitals often changes a share by 10 to 60% of itself, and typically moves a centre by 0.1 eV, or by 0.3 for an early metal's d and 0.7 for a metal's p."}, "notes": ["Our DFT code projects the states on free atoms' orbitals, made orthogonal by Löwdin's method, and our own script averages over energy, so counts and shares are approximate.", "A shell's centre is the mean energy of the middle 80% of its filled states, over all its element's atoms, and its marks are the means around their 10% and 90% points. Its count includes its share of the bonds, so a formally empty shell has one too.", "Energies are from the Fermi level, and states are counted down to −17 eV. A shell may have gaps between its marks, so its centre is a mean and needn't be a level. Weight in a distant band can pull a mark far out, and the centre too.", "Densities of states are of both spins, and are converged to about 5%, except beside narrow peaks and in dips. Those at the Fermi level are averaged over about 0.1 eV, so beside a steep edge they take in its tail.", "The rest of the states lies in shells that aren't named, such as most elements' outer s, or in no orbital, as between the atoms. Most metals' empty p shells aren't projected on, so their neighbours' counts and shares take in part of that weight.", "The d shell of Sc is wide enough to take in part of the neighbours' states, so its weight in the filled states and at the Fermi level can be too high.", "These states are calculated without spin–orbit coupling, which would split Sn 5p."], "structure": {"cell": {"a": 3.413, "c": 13.357}, "sites": [["Sc", "2g", 0, 0, 0.3682], ["Sc", "2h", "1/3", "2/3", 0.1864], ["Sn", "1a", 0, 0, 0], ["C", "2i", "2/3", "1/3", 0.275], ["S", "1d", "1/3", "2/3", 0.5]], "relaxed_in": "r²SCAN", "starting_structure": "a calculated one from the Open Quantum Materials Database"}, "values": {"filled_shells": {"Sc 3d": {"electrons_per_atom": 1.7, "centre_eV": -2.67, "lower_mark_eV": null, "upper_mark_eV": -1.1}, "Sn 5s": {"electrons_per_atom": 1.6, "centre_eV": -7.03, "lower_mark_eV": -9.2, "upper_mark_eV": -3.3}, "Sn 5p": {"electrons_per_atom": 2.9, "centre_eV": -2.26, "lower_mark_eV": -6.0, "upper_mark_eV": -0.8}, "C 2p": {"electrons_per_atom": 3.5, "centre_eV": -2.05, "lower_mark_eV": -3.3, "upper_mark_eV": -1.3}, "S 3p": {"electrons_per_atom": 4.8, "centre_eV": -4.16, "lower_mark_eV": -5.6, "upper_mark_eV": -2.4}}, "states_at_the_fermi_level_per_eV_per_atom": 0.19, "mean_states_per_eV_per_atom_in_ranges_from_the_fermi_level": {"−1.5 to 0 eV": 0.39, "−0.3 to 0 eV": 0.13, "0 to 0.3 eV": 0.28, "0 to 1.5 eV": 0.35}, "shares_at_the_fermi_level_percent": {"Sc 3d": 71, "Sn 5p": 19, "Sn 5s": 2, "C 2p": 2, "S 3p": 1, "the rest": 4}, "states_at_the_fermi_level_per_eV_per_atom_of_its_element": {"Sc 3d": 0.28, "Sn 5s": 0.03, "Sn 5p": 0.3, "C 2p": 0.015, "S 3p": 0.015}}, "ground_state": {"method": "r²SCAN", "program": "our DFT code", "energy_above_hull_meV_per_atom": 5, "magnetic_order": "none"}, "notes_on_the_results": {"notes": ["Part of Sc 3d lies far down, among the s bands, which pull its lower mark down to −8.1 eV, so that isn't given as a value.", "Within 1.5 eV of the Fermi level the density of states, per eV and atom and averaged over about 0.1 eV, is highest (1.21) at the lower end of that range. Within 1.5 eV of the Fermi level it is lowest (0.067) at −0.55 eV."]}, "run_times": {"this_property": ["Our DFT code, r²SCAN single point with density of states (8 atoms, 432 k-points, 2,420-point k-mesh for the density of states): 45 s on 4 vCPUs (AMD EPYC)."]}}